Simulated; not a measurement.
{"series": "Loss of a proton from Ge(II) with 1 × L, at a net charge of +1", "what_changes": "the ligand L", "about": "These values are gathered from the members' own records, and the series may have further members that aren't given here. A pair of members is compared in the methods that have both. The methods disagree on it if two put it in opposite orders, each by more than any stated margin, and it's otherwise too close to tell if one is within that margin. Signs are counted likewise. A percentage is null where the mean size is within the margin. Agreement between methods doesn't show that they're right.", "quantities": [{"quantity": "pKa, with 12 outer waters", "methods_and_checks": ["Single points in def2-TZVPD and SMD water, with any CCSD(T) in a local approximation (DLPNO) and near its basis limit, on B3LYP-D4's structures and vibrations of the lowest forms that a learned potential proposed, at 25 °C. Any CCSD(T) has ωB97M-V's outer waters. All methods share their arrangements, which scatter by about 6 kJ/mol a solute, so small differences between members may be chance. Against 183 pKa values of complexes and oxoacids that were measured, or follow from measured constants, ωB97M-V's values with 12 outer waters were 1.6 powers of ten off on average (26% of their mean size), with a mean error of −0.3. The other methods' average misses were: PBE0-D3(BJ) 2.2, r²SCAN-D4 2.6, CCSD(T) 2.1 (on 81). Between like-charged cases that differ only in the ion or the ligand, the 1548 changes were off by 55% of their measured mean size, and 90% of the 1221 of a power of ten or more had the right sign. Within one oxidation state, the 563 changes were off by 80% of their measured mean size, and 85% of the 362 of a power of ten or more had the right sign. The check of ωB97M-V, whose marks were 2 powers of ten, 50% and 85%, was missed. "], "members": [{"member": "chloride", "note": "[GeCl(H₂O)₂]⁺ ⇌ [GeCl(OH)(H₂O)] + H⁺.", "ωB97M-V": 1.3, "PBE0-D3(BJ)": 1.2, "r²SCAN-D4": 0.1}, {"member": "fluoride", "note": "[GeF(H₂O)₂]⁺ ⇌ [GeF(OH)(H₂O)] + H⁺.", "ωB97M-V": 0.4, "PBE0-D3(BJ)": 0.0, "r²SCAN-D4": -1.1}], "agreement": {"margin": 0.5, "all methods": {"on_each_member's_sign": {"agree": 0, "disagree": 0, "too_close_to_tell": 2}, "on_each_pair's_order": {"agree": 1, "disagree": 0}}, "PBE0-D3(BJ) against ωB97M-V": {"on_each_member's_sign": {"agree": 1, "disagree": 0, "too_close_to_tell": 1}, "on_each_pair's_order": {"agree": 1, "disagree": 0}, "mean_difference": -0.25, "mean_absolute_difference_as_percent_of_the_mean_size": 29.4, "mean_absolute_difference_in_changes_between_members_as_percent_of_their_mean_size": 33.3}, "r²SCAN-D4 against ωB97M-V": {"on_each_member's_sign": {"agree": 0, "disagree": 0, "too_close_to_tell": 2}, "on_each_pair's_order": {"agree": 1, "disagree": 0}, "mean_difference": -1.35, "mean_absolute_difference_as_percent_of_the_mean_size": 158.8, "mean_absolute_difference_in_changes_between_members_as_percent_of_their_mean_size": 33.3}}}, {"quantity": "pKa, with no outer waters", "methods_and_checks": ["Single points in def2-TZVPD and SMD water, with any CCSD(T) in a local approximation (DLPNO) and near its basis limit, on B3LYP-D4's structures and vibrations of the lowest forms that a learned potential proposed, at 25 °C. Each species' form was chosen by ωB97M-V, allowing for outer waters, and so needn't be its lowest without them, or in another method. Against 184 pKa values of complexes and oxoacids that were measured, or follow from measured constants, ωB97M-V's values with no outer waters were 3.7 powers of ten off on average (61% of their mean size), with a mean error of −1.6. The other methods' average misses were: PBE0-D3(BJ) 3.7, r²SCAN-D4 3.6, LC-ωPBE-D3(BJ) 3.8, CCSD(T) 4.3 (on 98). Between like-charged cases that differ only in the ion or the ligand, the 1583 changes were off by 91% of their measured mean size, and 87% of the 1256 of a power of ten or more had the right sign. Within one oxidation state, the 564 changes were off by 118% of their measured mean size, and 85% of the 363 of a power of ten or more had the right sign. The check of ωB97M-V, whose marks were 2 powers of ten, 50% and 85%, was missed. "], "members": [{"member": "chloride", "note": "[GeCl(H₂O)₂]⁺ + H₂O ⇌ [GeCl(OH)(H₂O)₂] + H⁺.", "ωB97M-V": -4.0, "PBE0-D3(BJ)": -1.8, "r²SCAN-D4": -3.5, "LC-ωPBE-D3(BJ)": -1.4, "CCSD(T)": -1.9}, {"member": "fluoride", "note": "[GeF(H₂O)₂]⁺ + H₂O ⇌ [GeF(OH)(H₂O)₂] + H⁺.", "ωB97M-V": -3.0, "PBE0-D3(BJ)": -0.9, "r²SCAN-D4": -2.6, "LC-ωPBE-D3(BJ)": -0.5, "CCSD(T)": -0.9}], "agreement": {"margin": 0.5, "all methods": {"on_each_member's_sign": {"agree": 1, "disagree": 0, "too_close_to_tell": 1}, "on_each_pair's_order": {"agree": 1, "disagree": 0}}, "PBE0-D3(BJ) against ωB97M-V": {"on_each_member's_sign": {"agree": 2, "disagree": 0}, "on_each_pair's_order": {"agree": 1, "disagree": 0}, "mean_difference": 2.15, "mean_absolute_difference_as_percent_of_the_mean_size": 61.4, "mean_absolute_difference_in_changes_between_members_as_percent_of_their_mean_size": 10.0}, "r²SCAN-D4 against ωB97M-V": {"on_each_member's_sign": {"agree": 2, "disagree": 0}, "on_each_pair's_order": {"agree": 1, "disagree": 0}, "mean_difference": 0.45, "mean_absolute_difference_as_percent_of_the_mean_size": 12.9, "mean_absolute_difference_in_changes_between_members_as_percent_of_their_mean_size": 10.0}, "LC-ωPBE-D3(BJ) against ωB97M-V": {"on_each_member's_sign": {"agree": 1, "disagree": 0, "too_close_to_tell": 1}, "on_each_pair's_order": {"agree": 1, "disagree": 0}, "mean_difference": 2.55, "mean_absolute_difference_as_percent_of_the_mean_size": 72.9, "mean_absolute_difference_in_changes_between_members_as_percent_of_their_mean_size": 10.0}, "CCSD(T) against ωB97M-V": {"on_each_member's_sign": {"agree": 2, "disagree": 0}, "on_each_pair's_order": {"agree": 1, "disagree": 0}, "mean_difference": 2.1, "mean_absolute_difference_as_percent_of_the_mean_size": 60.0, "mean_absolute_difference_in_changes_between_members_as_percent_of_their_mean_size": 0.0}}}]}